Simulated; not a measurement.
{"formula": "V", "space_group": "Im-3m", "property": "the elastic constants, and the bulk, shear and Young's moduli", "method": {"name": "small strains, starting from the crystal as relaxed in PBEsol", "program": "our DFT code", "run_in": "PBEsol", "as_run": ["Our DFT code strained the relaxed crystal, in PBEsol."], "in_general": "The cell is strained slightly along each independent direction, its atoms are relaxed, and the elastic constants are read from the stresses, in the ground state's own method and magnetic order. The moduli are Hill's means for a dense polycrystal at 0 K. They say how a perfect crystal gives at first, and nothing of when it yields or breaks. Our DFT code, VASP or ABINIT gives the forces and stresses, and our own scripts fit the constants to them. Outside our DFT code they also relax the atoms, and they correct VASP's stress for its cutoff."}, "notes": ["Our DFT code strained the relaxed crystal, in PBEsol."], "caution": "Some of these results are doubtful; see the notes after them.", "structure": {"cell": {"a": 2.959}, "sites": [["V", "2a", 0, 0, 0]], "relaxed_in": "PBEsol", "starting_structure": "a measured one from the Crystallography Open Database"}, "values": {"bulk_modulus_in_GPa": 198, "shear_modulus_in_GPa": 36, "Young's_modulus_in_GPa": 102}, "notes_on_the_results": {"notes": ["Elastic constants in GPa (atoms relaxed under strains of about 2%): C₁₁ = 294, C₁₂ = 150, C₄₄ = 21.8.", "A polycrystal, by Hill's mean: bulk modulus 198 GPa, shear modulus 36.0 GPa, Young's modulus 102 GPa, Poisson's ratio 0.41. The crystal is so anisotropic that the mean is only a rough guide, since Reuss's and Voigt's bounds put the shear modulus between 30.2 and 41.9 GPa."]}, "run_times": {"this_calculation": ["Our DFT code, PBEsol relaxation in a fixed cell for the elastic constants, 2 runs (1 atom, 32×32×32 k-mesh, 1 step): 7 to 13 s each on 4 vCPUs (AMD EPYC)."]}}